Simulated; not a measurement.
{"formula": "Sb", "space_group": "R-3m", "property": "dilute substitutional solute", "of": {"solute": "Hf"}, "method": {"name": "r²SCAN+rVV10 supercell, relaxed in a fixed cell and corrected for its strain", "program": "dft", "known_error": "In pure non-magnetic metals, plain r²SCAN missed 22 measured heats of solution by 0.13 eV on average and up to 0.5, 32 changes of volume by 0.6 Å³ and up to 3.8, with transition metals' the worst, and 18 bindings with a vacancy by 0.07 eV and up to 0.2, and all three heats at saturation were 0.3 to 0.7 eV too high."}, "notes": ["One atom of Hf took the place of one of Sb in a supercell of 50 atoms that repeats every 11.3 Å, and the atoms were relaxed in the fixed cell.", "No site between the atoms was calculated. Each relaxation kept its starting symmetry, so a lower form with less would have been missed. Zero-point motion and the entropy of vibrations are left out.", "The values leave out spin–orbit coupling."], "values": {"replaces": "Sb", "heat_of_solution_from_its_element_eV": 0.66, "heat_of_solution_at_saturation_eV": 2.15, "change_of_volume_Å3_per_solute_atom": -10.3}, "structure": {"cell": {"a": 4.327, "c": 11.343}, "sites": [["Sb", "6c", 0, 0, 0.2332]], "relaxed_in": "r²SCAN+rVV10", "starting_structure": "a measured one from the Crystallography Open Database"}, "ground_state": {"method": "r²SCAN+rVV10", "program": "dft", "energy_above_hull_meV_per_atom": 0, "magnetic_order": "none"}, "notes_on_the_results": {"notes": ["Its heat of solution is 0.66 eV, counted from hcp Hf (space group P6_3/mmc). At saturation the heat is 2.15 eV, with a chemical potential, counted from the element at 0 K, of −1.49 eV for Hf, in equilibrium with solid HfSb₂ from the Materials Project. The higher that is, the less dissolves.", "Relaxing moves the nearest atoms: 6 Sb by between 0.37 Å inwards and 0.01 Å outwards. By the cell's stress and the host's bulk modulus, each atom of Hf would shrink the crystal by 10.3 Å³, or 34% of a mean atom's volume. No moment was put on the solute."]}, "run_times": {"this_property": ["Choice of a supercell: 4 s on 16 vCPUs (Intel Xeon).", "r²SCAN+rVV10 single point, 3 runs (2 atoms, 3,125 k-points): 6 to 8 s each on 4 vCPUs (Intel Xeon), summing to 21 s.", "r²SCAN+rVV10 single point (50 atoms, 5×5×5 k-mesh): 1.7 min on 16 vCPUs (AMD EPYC).", "r²SCAN+rVV10 relaxation in a fixed cell, 2 runs (50 atoms, 3×3×3 k-mesh): 56 s (5 steps) and 2.1 min (11 steps) on 16 vCPUs (AMD EPYC).", "Together these used 78 vCPU-minutes.", "Its runs, timed or not, include those on the perfect crystal, but not any shared ones behind its elements' energies and its competing phases."]}}